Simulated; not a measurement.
{"formula": "HfTiAu2", "space_group": "P4mm", "property": "electric field gradients and quadrupole couplings", "method": {"name": "r²SCAN", "program": "dft", "known_error": "These runs use the DFT code's usual PAW data, as the ground state did."}, "notes": ["The gradients are for atoms at rest. Vzz is the tensor's principal value of largest size. A coupling is the size of eQVzz/h, for the isotope's tabulated quadrupole moment Q (Stone, IAEA, INDC(NDS)-0833, 2021). A site's number counts its element's sites in the structure's order.", "Spin–orbit coupling is left out, which can move the gradients at and beside Hf and Au. In our tests it moved some heavy elements' by next to nothing, and Bi's in Bi₂Se₃ by over half.", "The gradients are those of the magnetic state, whose order, uneven filling of the orbitals or slight distortion can give a site a gradient or an asymmetry that the structure's symmetry forbids. Where it makes a site's atoms differ, the largest is given. An NQR line leaves out the hyperfine field of that order, which would split it."], "caution": "Some of these results are doubtful; see the notes after them.", "structure": {"cell": {"a": 3.423, "c": 6.181}, "sites": [["Hf", "1a", 0, 0, 0], ["Ti", "1b", 0.5, 0.5, 0.2857], ["Au", "1a", 0, 0, 0.4973], ["Au", "1b", 0.5, 0.5, 0.7627]], "relaxed_in": "r²SCAN", "starting_structure": "a calculated one from the Open Quantum Materials Database"}, "values": {"sites": {"Hf": {"Vzz_1e21_V_per_m2": 8.88, "asymmetry": 0.0, "isotope": "177Hf", "quadrupole_coupling_size_MHz": 723, "highest_NQR_line_MHz": 155}, "Ti": {"Vzz_1e21_V_per_m2": 2.1, "asymmetry": 0.0, "isotope": "49Ti", "quadrupole_coupling_size_MHz": 12.5, "highest_NQR_line_MHz": 2.69}, "Au1": {"Vzz_1e21_V_per_m2": -18.1, "asymmetry": 0.0, "Vzz_axis": "along c (towards a neighbouring Hf)", "isotope": "197Au", "quadrupole_coupling_size_MHz": 239, "highest_NQR_line_MHz": 119}, "Au2": {"Vzz_1e21_V_per_m2": -18.3, "asymmetry": 0.0, "Vzz_axis": "along c (towards a neighbouring Ti)", "isotope": "197Au", "quadrupole_coupling_size_MHz": 242, "highest_NQR_line_MHz": 121}}}, "ground_state": {"method": "r²SCAN", "program": "dft", "energy_above_hull_meV_per_atom": 14, "magnetic_order": "antiferromagnetic", "kind_of_order_is_decided_in_this_method": false}, "notes_on_the_results": {"notes": ["By Löwdin's projections in the DFT code, Au1's d orbitals hold 9.59 electrons, and dxy + dx²−y² − (dxz + dyz)/2 − dz² is +0.04, with z along the axis of Vzz; Au2's d orbitals hold 9.56 electrons, and dxy + dx²−y² − (dxz + dyz)/2 − dz² is +0.02, with z along the axis of Vzz. These counts move charge from anions to cations, so they compare only between sites with like neighbours, and to about 0.03 electron. A positive imbalance makes Vzz more positive, but uneven p orbitals, which aren't counted, often outweigh it.", "The gradient at Au1 and Au2 is less sure than the known error says. Those of linear gold(I) were 11 to 38% too small, and those of square-planar gold(III) up to 1.9 mm/s off, most of all where the measured one is near zero.", "At Hf and Ti, a coarser mesh of k-points may change the gradient by up to a quarter, or by 0.04 × 10²¹ V/m² where it is small.", "The remaining notes are on the crystal's structure and ground state.", "The magnetic order is undecided, since the lowest states are too close to rank with confidence. Only some starts reach its moments, and DFT often gives such a metal moments that the real one lacks, so this one's may not be real."]}, "run_times": {"this_property": ["r²SCAN single point with electric field gradients (8 atoms, 3,087 k-points, spin-polarised): 4.1 min on 16 vCPUs (Intel Xeon).", "r²SCAN single point with electric field gradients on a coarser k-mesh as a check (8 atoms, 1,600 k-points, spin-polarised): 8.1 min on 4 vCPUs (Intel Xeon).", "r²SCAN single point (8 atoms, 1,568 k-points, spin-polarised): 59 s on 16 vCPUs (AMD EPYC).", "Together these used 1.9 vCPU-hours."]}}